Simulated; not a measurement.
{"formula": "BaAl2Si2O8", "space_group": "P-3", "property": "spin–orbit splittings at the band edges", "method": {"name": "r²SCAN with spin–orbit coupling", "program": "dft", "known_error": "In our tests on 11 semiconductors with no atom heavier than tellurium, r²SCAN's split-off energies were typically 5% under the measured ones (in Carrier and Wei, arXiv:cond-mat/0403409), while its gaps are usually too narrow, and its spin splittings have had only one test against measurement (Sakano et al., arXiv:1205.3005)."}, "notes": ["The bands, and so the gap, were made self-consistent with spin–orbit coupling, with no atom moved.", "The crystal has an inversion, which with time reversal keeps every level twofold, so no band's spins are split.", "The remaining notes are on the crystal's structure and ground state.", "The gap in r²SCAN is typically 20 to 30% too narrow, by our tests."], "structure": {"cell": {"a": 5.299, "c": 7.822}, "sites": [["Ba", "1a", 0, 0, 0], ["Al", "2d", "1/3", "2/3", 0.2951], ["Si", "2d", "1/3", "2/3", 0.7158], ["O", "2d", "1/3", "2/3", 0.5128], ["O", "6g", 0.0112, 0.4387, 0.7925]], "relaxed_in": "r²SCAN", "starting_structure": "a calculated one from the Materials Project"}, "values": {"r²SCAN_gap_without_the_coupling_eV": 5.58, "r²SCAN_gap_with_the_coupling_eV": 5.57, "valence_top_at": "A", "conduction_bottom_at": "Γ", "valence_spin_splitting_meV": 0, "valence_spin_splitting_coefficient_α_eV_Å": 0, "conduction_spin_splitting_meV": 0, "conduction_spin_splitting_coefficient_α_eV_Å": 0}, "ground_state": {"method": "r²SCAN", "program": "dft", "energy_above_hull_meV_per_atom": 0, "magnetic_order": "none"}, "notes_on_the_results": {"notes": ["Without the coupling, neither edge is a threefold level that lies clear of the other bands, so no split-off energy is given."]}, "run_times": {"this_property": ["r²SCAN+SOC single point with band energies (13 atoms, 48 k-points, with a search for the band edges): 97 s on 16 vCPUs (AMD EPYC)."]}}